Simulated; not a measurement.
{"material": "amorphous SiO₂/largely crystalline HfO₂ with an oxide layer of 75% Ta and 25% Ce", "family": "dipole layers between amorphous silica and largely crystalline hafnia", "design": {"dopant": "Ce", "codopant": "Ta", "share": 75}, "added_cations_1e14_per_cm2": {"Ce": 1.81, "Ta": 5.44}, "method": "Learned potentials made this structure. NEP89 quenched the two films, and PET-MAD relaxed them, and then, with every mass set to 25 u, melted the middle of the stack at 5000 K, held it at 3200 K for 4.5 ps, cooled it to 1400 K in 9 ps and then to 100 K, and relaxed it. r²SCAN at 500 eV (PAW, Γ point, dipole correction) then relaxed it for up to 12 steps, towards 0.12 eV/Å. Atoms tagged 0 stayed where the potentials put them, and those tagged 2 moved as one body. The undoped stacks' and crystalline oxides' values were calculated beforehand in the DFT code, with the same PAW files. A threshold shift is the vacuum step of a blank, which is the same stack with a layer of HfO₂, less this stack's.", "check_against_measurements": "This method missed its check: for six elements, differences between mean shifts were 0.32 V off, where 0.25 was allowed and predicting no change gives 0.44. That supports a large change's direction, and not its size. The other quantities are unchecked. No measured shift was compared for Ce.", "limits": "There is no silicon channel, gate metal or fixed charge, and the layer was put at the interface by hand. The potentials have no explicit long-range electrostatics. PET-MAD's energies favour large dipoles more than r²SCAN's do, so it probably exaggerates differences between layers. The slab's free faces can set its gap. The melt's height is fixed by an assumed volume for each oxide, which the added thickness mostly repeats.", "note": "This is one small glass. Its step scatters from glass to glass by 0.6 to 1.2 V, depending on the layer, so only the mean of many is a prediction. A state's shares are as the DFT code divides it among the atoms, and another division would give other shares.", "zero_of_the_shifts": "The blank only adds HfO₂ to HfO₂, which should shift nothing, yet its vacuum step lies 0.26 ± 0.05 V from that of the stack with no layer, for an unknown cause. So the zero of these shifts is unsure by about that much, and those from the blank were mostly more negative than the measured ones.", "threshold_shift_of_all_cells_V": {"mean": -0.377, "standard_error": 0.063, "cells": 125, "mean_from_the_stack_with_no_layer": -0.113}, "r2SCAN": {"vacuum_step_hafnia_less_silica_eV": -0.6, "slab_gap_eV": 0.839, "highest_filled_state_shares": {"O": 0.94, "Si": 0.0, "Hf": 0.05, "Ta": 0.01, "Ce": 0.01}, "lowest_empty_state_shares": {"O": 0.03, "Si": 0.0, "Hf": 0.0, "Ta": 0.0, "Ce": 0.97}, "threshold_shift_V": -1.04, "largest_force_left_eV_per_angstrom": 1.041, "dopants": {"Ce": {"effective_coordination_number": 3.99, "oxygen_bond_angstrom": 2.139, "share_of_its_oxygens_on_Si": 0.67, "share_of_its_oxygens_on_Hf": 0.11}, "Ta": {"effective_coordination_number": 4.86, "oxygen_bond_angstrom": 1.933, "share_of_its_oxygens_on_Si": 0.24, "share_of_its_oxygens_on_Hf": 0.52}}, "Si_O_Si_bridges": 43, "oxygens_on_one_Si": 10, "O_O_bonds": 0}, "HSE06_on_that_structure": {"vacuum_step_hafnia_less_silica_eV": -0.699, "slab_gap_eV": 2.387}, "structure_from_the_learned_potentials": {"cell_angstrom": [10.5, 10.5, 30.0], "elements": "O O Si O Si O Si O O O O Si O Si O O Si O O O O O O Si O O O O Si O O O Si Si Si O O Si O O Si O Si O O Si Si O O Si O Si Si O Si Si O O O O O O O O O O O Si O O Si Si O O Hf Hf O O O Hf Hf O O O O Hf Hf O Hf O Hf Hf O O O O O O O Hf Hf O O O O O O O O O Hf Hf O O O Hf Hf O O Hf O Hf O O O O Hf O Hf Hf O Hf Hf O O O O O Hf O Hf O O O Ta O O Ta Ta Ce O O O O O Ta O O O O O Ta O O O Ta O O O Ce O", "tags": "000011001110110101010000001100001000010110110011101011110100011001001010111221221112122122212111212211112111122112121222212221112221122212121221111111111111111111111111111", "positions_angstrom": [[2.664, 7.051, 7.593], [5.564, 3.476, 8.065], [6.219, 0.589, 7.094], [2.446, 10.055, 9.004], [3.468, 4.857, 12.862], [7.531, 9.97, 10.371], [6.163, 3.412, 6.564], [1.375, 8.033, 5.56], [0.211, 9.584, 14.297], [6.487, 6.588, 10.157], [9.82, 7.871, 12.389], [8.824, 4.387, 7.382], [4.32, 5.763, 11.795], [5.524, 3.163, 11.802], [7.292, 1.156, 8.207], [0.672, 5.92, 10.895], [5.41, 6.345, 6.071], [3.986, 7.29, 9.835], [6.736, 7.254, 5.761], [9.882, 0.088, 9.492], [0.376, 8.959, 7.812], [8.032, 5.595, 8.062], [9.531, 3.603, 8.622], [0.558, 3.048, 8.644], [3.46, 4.846, 8.643], [6.916, 9.828, 6.36], [4.544, 3.628, 13.028], [5.984, 1.681, 14.82], [0.179, 8.973, 6.213], [4.008, 6.889, 5.376], [3.392, 2.081, 8.665], [5.607, 4.732, 5.747], [0.75, 4.338, 11.33], [7.649, 8.38, 6.552], [3.836, 6.4, 8.52], [9.908, 4.815, 6.242], [5.872, 1.86, 6.098], [10.116, 8.087, 14.042], [5.21, 6.528, 7.669], [0.781, 8.514, 10.33], [8.417, 2.98, 11.838], [7.77, 8.082, 8.162], [5.063, 6.925, 10.986], [8.951, 7.1, 10.179], [9.162, 8.438, 5.914], [3.307, 0.58, 8.042], [7.746, 6.785, 9.122], [9.757, 3.938, 11.822], [7.011, 3.852, 11.713], [0.934, 4.253, 6.136], [2.043, 4.268, 12.293], [4.21, 3.451, 8.928], [8.283, 0.672, 9.573], [6.337, 9.194, 16.017], [0.761, 9.674, 9.186], [5.816, 0.786, 13.448], [0.987, 2.714, 5.514], [4.689, 3.39, 10.455], [1.383, 4.032, 7.665], [1.86, 5.415, 5.503], [4.829, 0.07, 7.79], [1.107, 3.258, 10.136], [8.437, 1.959, 10.56], [2.594, 0.757, 6.587], [7.766, 3.491, 6.582], [8.388, 2.292, 13.294], [0.278, 0.039, 5.707], [2.464, 6.873, 5.973], [6.988, 10.192, 13.365], [0.528, 1.597, 7.896], [10.382, 7.32, 10.932], [1.073, 1.298, 6.366], [1.716, 4.821, 16.347], [2.384, 2.9, 18.254], [8.609, 5.312, 20.512], [2.452, 8.7, 24.203], [0.982, 8.703, 22.809], [2.355, 3.388, 20.798], [8.952, 8.712, 22.602], [2.454, 1.698, 24.202], [8.602, 8.618, 20.492], [7.554, 10.402, 20.734], [1.112, 7.355, 17.023], [1.306, 10.452, 24.623], [9.096, 10.117, 16.378], [2.453, 5.196, 24.2], [10.37, 3.45, 23.087], [1.88, 8.326, 19.622], [7.707, 5.202, 24.187], [3.751, 6.949, 24.573], [5.116, 6.951, 23.097], [3.627, 1.813, 20.493], [3.75, 10.45, 24.578], [7.647, 3.409, 20.618], [2.454, 0.216, 20.263], [4.373, 6.937, 20.882], [8.953, 1.701, 22.605], [0.684, 6.952, 14.367], [0.985, 5.199, 22.804], [5.114, 10.451, 23.1], [3.638, 5.085, 20.474], [9.953, 8.718, 18.967], [7.44, 9.043, 18.476], [4.185, 10.466, 16.68], [3.699, 8.705, 22.617], [4.052, 3.054, 16.069], [10.111, 6.907, 20.886], [4.957, 3.473, 20.972], [4.575, 4.533, 18.736], [6.228, 8.702, 22.804], [5.117, 3.45, 23.096], [0.843, 3.592, 19.407], [10.105, 3.448, 21.02], [6.23, 1.699, 22.81], [6.794, 3.609, 17.072], [10.372, 6.951, 23.086], [3.622, 8.779, 20.428], [9.003, 6.954, 24.555], [6.56, 10.449, 24.622], [7.705, 8.702, 24.188], [8.956, 5.203, 22.602], [4.689, 8.243, 16.758], [1.306, 3.451, 24.624], [9.002, 10.454, 24.565], [3.702, 1.698, 22.616], [4.897, 10.438, 20.94], [0.78, 10.24, 19.27], [10.421, 1.717, 19.138], [7.708, 1.7, 24.193], [10.368, 10.454, 23.09], [3.75, 3.446, 24.572], [6.202, 10.491, 19.244], [8.823, 1.676, 20.467], [6.23, 5.202, 22.802], [6.561, 3.454, 24.618], [1.309, 6.948, 24.618], [9.99, 5.074, 18.935], [9.001, 3.452, 24.558], [0.517, 6.93, 18.826], [3.702, 5.197, 22.616], [6.31, 3.321, 19.079], [0.984, 1.702, 22.808], [6.562, 6.953, 24.616], [10.02, 2.01, 15.803], [3.26, 4.271, 17.231], [8.366, 4.746, 15.461], [4.718, 8.915, 18.739], [3.916, 1.203, 15.419], [2.174, 6.656, 15.599], [8.013, 2.642, 15.388], [8.83, 6.94, 17.28], [4.965, 1.682, 18.995], [3.24, 8.227, 15.425], [3.719, 6.261, 16.937], [5.49, 8.091, 11.988], [7.538, 5.526, 16.982], [8.622, 8.028, 14.677], [7.289, 5.204, 18.885], [7.497, 1.575, 18.832], [10.095, 10.425, 20.971], [5.796, 1.588, 12.042], [8.012, 8.644, 16.598], [6.269, 6.774, 16.535], [1.164, 10.392, 17.322], [2.064, 1.16, 15.097], [0.4, 0.382, 15.726], [3.173, 5.667, 14.186], [2.03, 5.474, 19.283], [4.304, 0.281, 13.769], [7.487, 8.718, 12.064], [7.549, 7.006, 20.726]]}, "structure_after_r2SCAN": {"cell_angstrom": [10.5, 10.5, 30.0], "elements": "O O Si O Si O Si O O O O Si O Si O O Si O O O O O O Si O O O O Si O O O Si Si Si O O Si O O Si O Si O O Si Si O O Si O Si Si O Si Si O O O O O O O O O O O Si O O Si Si O O Hf Hf O O O Hf Hf O O O O Hf Hf O Hf O Hf Hf O O O O O O O Hf Hf O O O O O O O O O Hf Hf O O O Hf Hf O O Hf O Hf O O O O Hf O Hf Hf O Hf Hf O O O O O Hf O Hf O O O Ta O O Ta Ta Ce O O O O O Ta O O O O O Ta O O O Ta O O O Ce O", "tags": "000011001110110101010000001100001000010110110011101011110100011001001010111221221112122122212111212211112111122112121222212221112221122212121221111111111111111111111111111", "positions_angstrom": [[2.664, 7.051, 7.593], [5.564, 3.476, 8.065], [6.219, 0.589, 7.094], [2.446, 10.055, 9.004], [3.556, 4.831, 12.834], [7.544, 9.945, 10.336], [6.163, 3.412, 6.564], [1.375, 8.033, 5.56], [0.292, 9.412, 14.271], [6.534, 6.607, 10.167], [9.846, 7.788, 12.372], [8.824, 4.387, 7.382], [4.396, 5.68, 11.7], [5.546, 3.043, 11.812], [7.292, 1.156, 8.207], [0.674, 5.849, 10.866], [5.41, 6.345, 6.071], [4.019, 7.309, 9.818], [6.736, 7.254, 5.761], [9.896, 0.062, 9.497], [0.376, 8.959, 7.812], [8.032, 5.595, 8.062], [9.531, 3.603, 8.622], [0.558, 3.048, 8.644], [3.46, 4.846, 8.643], [6.916, 9.828, 6.36], [4.588, 3.576, 13.013], [6.07, 1.444, 14.822], [0.179, 8.973, 6.213], [4.008, 6.889, 5.376], [3.392, 2.081, 8.665], [5.607, 4.732, 5.747], [0.787, 4.281, 11.362], [7.649, 8.38, 6.552], [3.836, 6.4, 8.52], [9.908, 4.815, 6.242], [5.872, 1.86, 6.098], [10.286, 7.886, 14.012], [5.21, 6.528, 7.669], [0.802, 8.474, 10.321], [8.477, 2.868, 11.889], [7.77, 8.082, 8.162], [5.079, 6.911, 10.969], [8.993, 7.089, 10.152], [9.162, 8.438, 5.914], [3.307, 0.58, 8.042], [7.773, 6.786, 9.112], [9.8, 3.859, 11.869], [7.049, 3.706, 11.783], [0.934, 4.253, 6.136], [2.104, 4.268, 12.294], [4.21, 3.451, 8.928], [8.3, 0.658, 9.551], [6.501, 8.27, 15.78], [0.779, 9.654, 9.192], [5.869, 0.593, 13.435], [0.987, 2.714, 5.514], [4.748, 3.314, 10.439], [1.383, 4.032, 7.665], [1.86, 5.415, 5.503], [4.829, 0.07, 7.79], [1.112, 3.222, 10.138], [8.468, 1.926, 10.542], [2.594, 0.757, 6.587], [7.766, 3.491, 6.582], [8.484, 2.07, 13.276], [0.278, 0.039, 5.707], [2.464, 6.873, 5.973], [7.143, 10.09, 13.284], [0.528, 1.597, 7.896], [10.428, 7.26, 10.919], [1.073, 1.298, 6.366], [1.806, 4.437, 15.775], [1.725, 2.591, 17.841], [8.137, 4.793, 20.482], [1.966, 8.129, 24.155], [0.496, 8.132, 22.762], [1.904, 2.741, 20.557], [8.467, 8.14, 22.554], [1.968, 1.127, 24.154], [8.145, 8.101, 20.43], [7.074, 9.835, 20.647], [0.835, 6.778, 16.878], [0.821, 9.88, 24.576], [9.035, 9.95, 16.34], [1.967, 4.625, 24.152], [9.884, 2.878, 23.039], [1.375, 7.769, 19.593], [7.221, 4.63, 24.139], [3.265, 6.377, 24.525], [4.63, 6.379, 23.049], [3.224, 1.218, 20.52], [3.264, 9.878, 24.53], [7.189, 2.852, 20.573], [2.016, -0.367, 20.301], [3.867, 6.345, 20.847], [8.467, 1.129, 22.557], [0.96, 6.832, 14.108], [0.499, 4.627, 22.756], [4.628, 9.879, 23.052], [3.142, 4.51, 20.406], [9.491, 8.258, 18.792], [7.02, 8.59, 18.32], [4.941, 10.039, 16.958], [3.213, 8.133, 22.569], [4.081, 2.518, 16.223], [9.631, 6.35, 20.742], [4.477, 2.925, 20.952], [4.104, 3.937, 18.709], [5.743, 8.13, 22.756], [4.631, 2.878, 23.049], [0.346, 3.054, 19.276], [9.651, 2.934, 20.938], [5.745, 1.127, 22.762], [6.841, 3.007, 17.141], [9.886, 6.379, 23.038], [3.149, 8.188, 20.378], [8.518, 6.382, 24.507], [6.074, 9.877, 24.574], [7.22, 8.13, 24.141], [8.471, 4.631, 22.554], [4.814, 7.548, 16.857], [0.82, 2.879, 24.576], [8.516, 9.882, 24.518], [3.217, 1.126, 22.568], [4.451, 9.858, 20.872], [0.368, 9.694, 19.294], [9.969, 1.146, 19.088], [7.222, 1.128, 24.145], [9.882, 9.882, 23.042], [3.265, 2.874, 24.525], [5.683, 9.961, 19.11], [8.344, 1.104, 20.414], [5.745, 4.63, 22.755], [6.076, 2.882, 24.57], [0.823, 6.376, 24.57], [9.419, 4.493, 18.744], [8.515, 2.881, 24.51], [0.029, 6.406, 18.662], [3.217, 4.625, 22.569], [5.901, 2.782, 19.027], [0.499, 1.13, 22.76], [6.076, 6.381, 24.569], [10.305, 1.757, 15.788], [2.965, 3.766, 17.076], [8.43, 4.226, 15.606], [4.35, 8.22, 18.769], [4.232, 0.655, 15.667], [2.189, 6.374, 15.576], [8.199, 2.186, 15.471], [8.605, 6.501, 17.382], [4.496, 1.19, 18.992], [3.303, 7.963, 15.706], [3.495, 5.81, 17.036], [5.513, 8.083, 11.966], [7.422, 4.931, 17.109], [8.95, 7.643, 14.851], [6.739, 4.733, 18.946], [7.035, 1.019, 18.815], [9.616, 9.841, 20.932], [5.725, 1.448, 12.07], [8.142, 8.297, 16.645], [5.996, 5.811, 16.453], [1.07, 9.871, 17.442], [2.381, 0.485, 15.439], [0.512, 0.046, 15.82], [3.407, 5.709, 14.126], [1.493, 4.948, 19.256], [4.481, -0.12, 13.895], [7.536, 8.62, 11.957], [7.092, 6.505, 20.71]]}, "run_times": ["melt and quench of 2 cells with the learned potential PET-MAD, 64 runs (171 atoms): 2,213 to 5,624 s each on 4 vCPUs (AMD EPYC, Intel Xeon).", "r²SCAN relaxation, 128 runs (171 atoms): 453 to 12,162 s each on 16 vCPUs (AMD EPYC, Intel Xeon).", "HSE06 single point, 4 runs (171 atoms): 829 to 1,451 s each on 16 vCPUs (Intel Xeon)."]}